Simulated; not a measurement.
{"formula": "CrC3N3H6S6", "space_group": "R-3", "property": "refractive index and optical absorption", "method": {"name": "r²SCAN+rVV10 by independent particles, moved to HSE06's gap, without excitons, local fields, phonons or spin–orbit coupling", "program": "dft", "known_error": "We have no test on magnets, and in our tests on 54 other crystals with direct gaps over 1.2 eV, it missed the refractive index measured below the gap by 3% on average."}, "notes": ["In a magnet one shift for all transitions is crude, and those within an ion's own shell, which colour many such crystals, are missing.", "HSE06 can open a false gap in a magnetic chalcogenide, pnictide or intermetallic compound of V, Cr, Fe, Co or Ni that is really a metal, or make a real gap far too wide: in one of our tests three times the measured one.", "The onsets share the error of HSE06's gap. In our tests on 44 magnetic insulators of 3d metals, HSE06 missed the measured gap, mostly an edge of absorption, by 0.7 eV on average, and was usually too wide.", "Coordinates of k are in the reciprocal axes of the conventional cell.", "The remaining notes are on the crystal's structure and ground state.", "Without a U, the gap in r²SCAN+rVV10 of a compound with moments on an open d shell can be several times too narrow.", "r²SCAN+rVV10 can choose the wrong magnetic order, or give one to a crystal that really has none."], "caution": "The crystal's structure or ground state is in some doubt; see the notes after the results.", "structure": {"cell": {"a": 13.259, "c": 11.097}, "sites": [["Cr", "6c", 0, 0, 0.2448], ["C", "18f", 0.0266, 0.2253, 0.2519], ["N", "18f", 0.0015, 0.3773, 0.9252], ["H", "18f", 0.0056, 0.3551, 0.3245], ["H", "18f", 0.0322, 0.7586, 0.4706], ["S", "18f", 0.0482, 0.877, 0.6393], ["S", "18f", 0.08, 0.1809, 0.1357]], "relaxed_in": "r²SCAN+rVV10", "starting_structure": "a calculated one from the Materials Project"}, "values": {"refractive_index_at_long_wavelengths": 2.03, "electronic_permittivity": 4.12, "refractive_index_at_589_nm": 2.12, "refractive_index_at_589_nm_by_polarisation": {"across c": 2.11, "along c": 2.13}, "birefringence_at_long_wavelengths": 0.019, "birefringence_at_589_nm": 0.016, "abbe_number": 16, "onset_of_direct_absorption_at_1_per_μm_eV": 3.55, "onset_above_band_gap_eV": 0.04, "onset_of_direct_absorption_at_10_per_μm_eV": 3.84, "direct_absorption_at_589_nm_per_μm": 0, "efficiency_of_an_ideal_solar_cell_0.5_μm_thick_by_direct_absorption_percent": 1.1}, "ground_state": {"method": "r²SCAN+rVV10", "program": "dft", "energy_above_hull_meV_per_atom": 84, "magnetic_order": "ferromagnetic", "kind_of_order_is_decided_in_this_method": false}, "notes_on_the_results": {"notes": ["Every transition is moved up by 1.12 eV, which makes the least direct gap 3.54 eV, as in HSE06. The band gap in HSE06 is 3.51 eV, and without phonons nothing is absorbed between the two.", "The transition across r²SCAN+rVV10's least direct gap, at a point near k = (0.09, −0.04, 0.17), is weak: its Kane energy 2|p|²/m is 0.17 eV, as a mean over polarisations (0.11 across c and 0.27 along c). Several states lie at each end, and the Kane energy is summed over those at one end. The first transition at that point whose mean Kane energy is 1 eV or more lies 0.66 eV higher.", "The polarisations' onsets lie close together: their spread, from where one reaches 1 per μm to where all do, is 0.02 eV.", "Up to 11 eV, the mean ε₂, smoothed by 0.1 eV, has a peak of 6.7 at 5.3 eV.", "The remaining notes are on the crystal's structure and ground state.", "The magnetic order is undecided, since the lowest states are too close to rank with confidence.", "The gap depends on the order: in r²SCAN+rVV10 and on the same k-points, another state, with opposed spins and no net moment, has a gap that is 0.15 eV wider."]}, "run_times": {"this_property": ["HSE06 single point with band energies (38 atoms, 3×3×3 k-mesh, bands at 5 k-points, spin-polarised): 83 s on 16 vCPUs (Intel Xeon).", "r²SCAN+rVV10 single point with independent-particle optics (38 atoms, 128 k-points, 214 bands, k·p interpolation between the k-points, spin-polarised): 85 s on 16 vCPUs (AMD EPYC).", "r²SCAN+rVV10 single point with independent-particle optics (38 atoms, 128 k-points, 1 k-point for the optics, 65 empty bands, spin-polarised): 99 s on 16 vCPUs (Intel Xeon).", "Together these used 71 vCPU-minutes."]}}